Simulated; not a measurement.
{"formula": "TlSnCl3", "space_group": "R-3", "property": "effective masses", "method": {"name": "r²SCAN+rVV10 without spin–orbit coupling or phonons, as the bare bands' conductivity masses, averaged over each edge's carriers at 300 K", "program": "The DFT code and BoltzTraP2 26.3.1", "known_error": "Without spin–orbit coupling, masses in compounds of Tl, Pb, Bi, Po or At can be far off, and in our tests on two lead chalcogenides were about four times the measured ones or more."}, "notes": ["A carrier's mass is the harmonic mean over directions.", "The distance to the next band is the least at one k-point, among the states within 0.1 eV of the edge.", "Spin–orbit coupling on its heavy atoms can change the masses markedly.", "Coordinates of k are in the reciprocal axes of the conventional cell.", "The remaining notes are on the crystal's structure and ground state.", "Without spin–orbit coupling, the gap in r²SCAN+rVV10 of a halide of Tl or Pb is typically about 10% too narrow.", "With spin–orbit coupling a gap in r²SCAN+rVV10 is usually too narrow, so it needn't be nearer the real one than the gap without."], "caution": "The crystal's structure or ground state is in some doubt; see the notes after the results.", "values": {"electron_mass_mₑ": 1.1, "electron_masses_by_direction_mₑ": {"in the ab plane": 1.4, "along c": 0.83}, "electron_density_of_states_mass_mₑ": 4.0, "effective_density_of_conduction_states_at_300_K_per_cm3": 2e+20, "conduction_bottom_at": "near k = (0.05, 0.57, 0.51)", "distance_to_the_next_conduction_band_eV": 0.13, "hole_mass_mₑ": 2.4, "hole_masses_by_direction_mₑ": {"in the ab plane": 1.8, "along c": 8.4}, "hole_density_of_states_mass_mₑ": 2.6, "effective_density_of_valence_states_at_300_K_per_cm3": 1.1e+20, "valence_top_at": "Γ", "distance_to_the_next_valence_band_eV": 0.24}, "structure": {"cell": {"a": 8.172, "c": 16.218}, "sites": [["Tl", "6c", 0, 0, 0.11], ["Sn", "6c", 0, 0, 0.3559], ["Cl", "18f", -0.0056, 0.2466, 0.2575]], "relaxed_in": "r²SCAN+rVV10", "starting_structure": "a calculated one, made by putting other elements into a structure from the Materials Project or the Crystallography Open Database and relaxing it with the learned potential PET-OMat"}, "ground_state": {"method": "r²SCAN+rVV10", "program": "dft", "energy_above_hull_meV_per_atom": 34, "magnetic_order": "none"}, "notes_on_the_results": {"notes": ["The remaining notes are on the crystal's structure and ground state.", "The crystal's relaxation moved far from the starting structure.", "The crystal's strongest bonds, judged by their lengths, formed layers before its relaxation, and now form a three-dimensional network.", "Another structure of this formula, one built by analogy with a form of CsSnCl₃, in space group P2_1/c, lies 24 meV per atom below the crystal."]}, "run_times": {"this_property": ["r²SCAN+rVV10 single point with band energies, 3 runs (10 atoms, 50 k-points): from 7 s (bands at 1 k-point) to 12 s (bands at 14 k-points) on 4 vCPUs (AMD EPYC), summing to 31 s.", "r²SCAN+rVV10 single point with band energies, 4 runs (10 atoms, 50 k-points): from 14 s (bands at 232 k-points) to 19 s (bands at 320 k-points) on 16 vCPUs (AMD EPYC), summing to 61 s.", "BoltzTraP2, band interpolation and Boltzmann transport (10 atoms, 6 bands, 502 irreducible k-points): 13 s on 4 vCPUs (AMD EPYC).", "Together these used 19 vCPU-minutes."]}}